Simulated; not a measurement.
{"formula": "BaTe4O9", "space_group": "C2/c", "property": "relaxed structure and ground state", "method": {"name": "BLYP", "program": "dft", "in_general": "The crystal is relaxed with density functional theory in a plane-wave PAW code, using BLYP, a GGA functional, with spin. DFT starts from a learned potential's guess (PET-MAD or PET-OMat) where that lies near the starting structure, and from the starting structure too where the guess goes far. A few collinear magnetic orders are tried wherever a moment survives, and the relaxation keeps the starting symmetry unless such an order lowers it. All this is at 0 K, for perfectly ordered crystals, without zero-point energy, spin–orbit coupling, a Hubbard U or long-range dispersion forces."}, "structure": {"cell": {"a": 21.026, "b": 4.684, "c": 23.912, "beta": 112.17}, "sites": [["Ba", "8f", 0.2073, 0.2061, 0.1572], ["Te", "8f", 0.0493, 0.3259, 0.6563], ["Te", "8f", 0.0812, 0.3749, 0.5055], ["Te", "8f", 0.1218, 0.1647, 0.2832], ["Te", "8f", 0.1953, 0.0328, 0.4503], ["O", "8f", 0.0029, 0.5247, 0.0568], ["O", "8f", 0.0669, 0.2842, 0.1834], ["O", "8f", 0.0987, 0.2169, 0.7487], ["O", "8f", 0.1165, 0.283, 0.4354], ["O", "8f", 0.1287, 0.2731, 0.6395], ["O", "8f", 0.1311, 0.2911, 0.0323], ["O", "8f", 0.172, 0.0598, 0.8628], ["O", "8f", 0.2064, 0.2239, 0.2756], ["O", "8f", 0.2396, 0.1823, 0.551]], "relaxed_in": "BLYP", "starting_structure": "a measured one from the Crystallography Open Database", "before_relaxation": {"space_group": "C2/c", "cell": {"a": 19.535, "b": 4.51, "c": 23.302, "beta": 112.96}, "sites": [["Ba", "8f", 0.2089, 0.2107, 0.1594], ["Te", "8f", 0.0375, 0.3275, 0.6524], ["Te", "8f", 0.0836, 0.3452, 0.5083], ["Te", "8f", 0.1106, 0.1676, 0.2807], ["Te", "8f", 0.1973, 0.0111, 0.4479], ["O", "8f", 0.006, 0.4947, 0.0564], ["O", "8f", 0.0568, 0.2752, 0.182], ["O", "8f", 0.0871, 0.2217, 0.7457], ["O", "8f", 0.112, 0.2554, 0.4341], ["O", "8f", 0.125, 0.2687, 0.6415], ["O", "8f", 0.1365, 0.3125, 0.0308], ["O", "8f", 0.1646, 0.0807, 0.8602], ["O", "8f", 0.2016, 0.2295, 0.2758], ["O", "8f", 0.2388, 0.1763, 0.5533]]}}, "values": {"volume_Å3_per_atom": 19.47, "density_g_per_cm3": 4.82, "formation_energy_eV_per_atom": -1.336, "band_gap_eV": 3.0, "least_direct_gap_eV": 3.15, "magnetic_order": "none"}, "measured": ["Measured at an unlisted temperature: a = 19.535 Å, b = 4.510 Å, c = 23.302 Å and β = 112.96° (Johnston and Harrison, Journal of the American Chemical Society, 2002; COD 4114761). The relaxed volume is 15.4% larger. In the measured cell, the relaxed fractional coordinates put every atom within 0.22 Å of its measured place."], "notes_on_the_results": {"notes": ["Relaxed BaTe₄O₉: space group C2/c, 56 atoms in the primitive cell, 19.47 Å³ per atom, 4.82 g/cm³", "Neighbours: Ba has 9 O at 2.72 to 3.39 Å [1 more O at 3.86 Å]. Te1 and Te3 have 4 O at 1.87 to 2.31 Å. Te2 has 4 O (3 at 1.86 to 2.12 and 1 at 2.44 Å). Te4 has 4 O (3 at 1.92 to 2.01 and 1 at 2.34 Å). O1 has 3 Te (1 at 1.96, 1 at 2.31 and 1 at 2.44 Å). O2 and O9 have 2 Te (1 at 1.92 to 1.93 and 1 at 2.30 to 2.34 Å) (102 to 123° apart) and 1 Ba at 3.26 to 3.39 Å. O3 and O4 have 2 Te at 1.95 to 2.12 Å (120 to 127° apart). O5 has 1 Te at 1.87 Å and 2 Ba at 2.72 and 2.89 Å. O6 has 1 Te at 1.86 Å and 1 Ba at 2.84 Å. O7 has 2 Te at 2.01 and 2.08 Å (133° apart) and 1 Ba at 2.96 Å. O8 has 1 Te at 1.88 Å and 3 Ba (1 at 2.84, 1 at 2.96 and 1 at 3.09 Å).", "Formation energy: −1.336 eV per atom, from bcc Ba (space group Im-3m), trigonal Te (space group P3_121) and O₂ molecules.", "Magnetism: no moments survive from a start with parallel spins.", "Band gap (BLYP): 3.00 eV, indirect, from the zone-boundary point k = (0.5, 0.5, 0) to a point near k = (0.76, 0.09, −0.67). The least direct gap is 3.15 eV, at a point near k = (0, 0.43, 0). Here k is in the reciprocal axes of the conventional cell."]}, "run_times": {"this_calculation": ["The learned potential PET-MAD, first guess at the structure, which DFT may not use (56 atoms): 16 s on 4 vCPUs (AMD EPYC).", "BLYP single point, 2 runs (56 atoms): 26 s (45 k-points) and 38 s (12 k-points, spin-polarised) on 16 vCPUs.", "BLYP relaxation, 2 runs (56 atoms, 12 k-points): 10 s (2 steps) and 28 s (12 steps) on 16 vCPUs (AMD EPYC).", "BLYP single point with band energies, 3 runs (56 atoms, 12 k-points): from 26 s (bands at 42 k-points) to 77 s (bands at 51 k-points) on 16 vCPUs, summing to 2.8 min.", "Together these used 73 vCPU-minutes."]}}